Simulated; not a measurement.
{"property": "binding energies and charge levels of a defect pair", "host": "zinc-blende InP", "formula": "InP", "space_group": "F-43m", "defect": "O on a site of P next to Zn on a site of In", "symbol": "O_P–Zn_In", "method": "The defects' values and the gaps are calculated by DFT, and not measured. The main ones are the hybrid HSE06's, with r²SCAN's beside them where those were obtained. The program is the DFT code, a plane-wave PAW code, at 420 eV, with one mean-value k-point in each supercell. In every functional the cell is held at r²SCAN's lattice, and the host's sites and the distances between them are r²SCAN's. At each charge r²SCAN relaxed many starts in the small cell (sites, bonds made or broken, spins and random moves), and the best of those in the main cell. HSE06 then relaxed the best few at the charges that might be stable, with further starts where a carrier might settle on one atom. In the main cell the lowest states' energies add r²SCAN's change from that k-point to a 2×2×2 mesh. Charged cells have Kumagai and Oba's correction (Phys. Rev. B 89, 195205), by our own code, with the static permittivity. Band edges are the perfect crystal's in the same functional, a hybrid's from a coarse mesh plus r²SCAN's change to a fine one, and they aren't shifted to the measured gap. As a check of the size, r²SCAN's lowest structures were relaxed again in the large cell. There is no spin–orbit coupling, dispersion term or vibrational energy. Each run's spin is collinear and fixed. Open shells with no net spin were tried only on dangling bonds in a covalent crystal, or where some moments had turned over by themselves. Holes on separate anions were mostly tried only with parallel spins, so their net spin is undecided.", "known_error": "Against 60 measured levels of pairs, most of them in Si and none a deep one in an oxide, this method's HSE06 missed by 0.09 eV on average and by at most 0.42, so close levels or spins may be in the wrong order, and 14 of the 60 came out metastable or at or beyond a band's edge. Against 18 measured binding energies HSE06 missed by 0.21 eV on average and by at most 0.74, nearly always binding too strongly. Other functionals' values weren't checked against measurements. Levels in wide-gap oxides and nitrides are probably less sure, since they move with the share of exact exchange. The large cell moved about 95% of r²SCAN's levels and bindings by 0.09 eV or less, though it tends to move a layered host's further. Searching 61 defects again, with three times the random moves, found a lower state in HSE06 for 5 of them, by 0.2 to 0.5 eV, and at 7 of 183 stable charges.", "definitions": "The two parts are nearest neighbours of their kinds of site, and an interstitial lies beside its partner or on an atom beside it. A binding energy is the separate parts' energy less the pair's, so it's positive where they attract. At a fixed charge the parts share it in the cheapest way that their counted states allow, which may leave a hole (h⁺) or an electron (e⁻) to the crystal. At a given Fermi level each has its own stable charge, and electrons come and go at that level. A neutral defect is the lowest of its neutral state and its charged ones with their carriers given to the crystal, at the band's edge or self-trapped. Each charge has the lowest sites, shape and spin that were found for it, so a level may join states on unlike sites. Levels are thermodynamic. Stable charges, structures and unlabelled values are HSE06's. A level at or just beyond an edge is of a localised state, and may lie inside the real gap, above all where HSE06's is too narrow. Another functional's values are for the same charges, from its own valence band, and may lie outside its own gap. They're left out where no such state was obtained in it, or its lowest isn't counted. A state isn't counted if a carrier has over 30% of its weight spread on the far half of the atoms, so shallow, hydrogen-like levels are missing, and such a donor or acceptor shows as charged across the gap. Nor is one in which the host breaks down at an extreme charge, by joining its anions with more holes than the parts bring or by further atoms leaving their sites, though most that have a milder charge's shape do count, as do most pairs with v_O at +2. Such states weren't searched in full. A state's energy is its cell's less the perfect cell's, with its electrons exchanged at the valence band's top and no reservoir for its atoms. Its nearest atoms are in Å from its middle. An atom's moment is the spin in its share of the cell, which can be a neighbour's dangling bond's. A small v is a vacancy.", "notes_with_values_in_HSE06_unless_they_name_another_method": [], "band_gap_eV": {"HSE06": 1.35, "r2SCAN": 1.03}, "binding_energies": {"at_fixed_charge": [{"reaction": "O_P(+1) + Zn_In(-1) → O_P–Zn_In(0)", "binding_eV": {"HSE06": 0.77, "r2SCAN": 0.62, "r2SCAN_in_the_large_cell": 0.62}}], "by_fermi_level_in_HSE06": [{"fermi_level": "the valence band's top", "reaction": "O_P(+1) + Zn_In(-1) → O_P–Zn_In(0)", "binding_eV": {"HSE06": 0.77}}, {"fermi_level": "mid-gap", "reaction": "O_P(+1) + Zn_In(-1) → O_P–Zn_In(0)", "binding_eV": {"HSE06": 0.77}}, {"fermi_level": "the conduction band's bottom", "reaction": "O_P(0) + Zn_In(-1) → O_P–Zn_In(0) + e⁻", "binding_eV": {"HSE06": 0.56}}], "between_neutral_defects_in_HSE06": {"binding_eV": {"HSE06": 1.91}, "with_their_carriers_in_the_crystal": ["Zn_In(-1)"]}, "further_apart_in_r2SCAN": {"charge": 0, "about": "Some pairings beyond nearest neighbours, on the nearest pair's kinds of site, each relaxed once at its spin, with no search. A negative energy means that it's bound more strongly.", "pairings": [{"sites_apart_Å": 4.9, "energy_above_the_nearest_pair_eV": {"r2SCAN": 0.39}}]}}, "stable_charges_in_HSE06": [0], "charge_transition_levels": [], "parts_alone": {"O_P": {"stable_charges_in_HSE06": [1, 0], "charge_transition_levels": [{"transition": "(+1/0)", "above_valence_band_eV": {"HSE06": 1.14, "r2SCAN": 0.87, "r2SCAN_in_the_large_cell": 0.86}, "below_conduction_band_in_HSE06_eV": 0.21}], "levels_at_or_just_beyond_an_edge_in_HSE06": [{"transition": "(0/-1)", "above_valence_band_eV": {"HSE06": 1.43, "r2SCAN": 1.14, "r2SCAN_in_the_large_cell": 1.12}, "below_conduction_band_in_HSE06_eV": -0.08}]}, "Zn_In": {"stable_charges_in_HSE06": [-1], "charge_transition_levels": []}}, "states": [{"method": "HSE06, with r²SCAN's change to the finer mesh in its energy", "charge": 2, "stable_for_fermi_levels_eV": null, "net_spin_μB": 0, "structure": "One O lies between the sites, with 1 P at 1.58 Å and 1 Zn at 1.90 Å. One Zn lies 0.66 Å from a 4-fold site of In, with 1 O at 1.90 Å and 2 P at 2.29 Å. A 4-fold site of P is empty, 2.66 Å from the O and 3.04 Å from the Zn. Those two atoms are 1.90 Å apart.", "energy_eV": {"HSE06": 2473.823}, "of_which_Kumagai_Oba_correction_eV": 0.233}, {"method": "HSE06, with r²SCAN's change to the finer mesh in its energy", "charge": 1, "stable_for_fermi_levels_eV": null, "net_spin_μB": 1, "structure": "One O lies between the sites, with 1 P at 1.58 Å and 1 Zn at 1.90 Å. One Zn lies 0.62 Å from a 4-fold site of In, with 1 O at 1.90 Å and 2 P at 2.30 Å. A 4-fold site of P is empty, 2.67 Å from the O and 2.98 Å from the Zn. Those two atoms are 1.90 Å apart. Its largest moments, in μB, are 0.39 on In, 0.10 on In and 0.10 on In.", "energy_eV": {"HSE06": 2474.639}, "of_which_Kumagai_Oba_correction_eV": 0.031}, {"method": "HSE06, with r²SCAN's change to the finer mesh in its energy", "charge": 0, "stable_for_fermi_levels_eV": [0.0, 1.35], "net_spin_μB": 0, "structure": "One Zn lies 0.54 Å from a 4-fold site of In, with 3 P at 2.35 Å. One O lies 0.55 Å from a 4-fold site of P, with 3 In at 2.18 Å. Those two atoms are 3.65 Å apart.", "energy_eV": {"HSE06": 2473.312}, "of_which_Kumagai_Oba_correction_eV": 0, "nearest_atoms": ["Zn 1.05 1.05 -1.05", "O -1.05 -1.05 1.05", "In -2.13 -2.13 -0.51", "In -2.13 0.51 2.13", "In 0.51 -2.13 2.13", "P 2.18 -0.67 -2.18", "P 2.18 2.18 0.67", "P -0.67 2.18 -2.18"]}, {"method": "HSE06, with r²SCAN's change to the finer mesh in its energy", "charge": -1, "stable_for_fermi_levels_eV": null, "net_spin_μB": 1, "structure": "One O lies 0.47 Å from a 4-fold site of P, with 3 In at 2.17 Å. One Zn lies 0.47 Å from a 4-fold site of In, with 3 P at 2.35 Å. Those two atoms are 3.49 Å apart. No atom near it has a moment of 0.1 μB.", "energy_eV": {"HSE06": 2475.117}, "of_which_Kumagai_Oba_correction_eV": 0.122}], "search": {"charges_tried": [-2, -1, 0, 1, 2], "r2SCAN_relaxations_in_the_small_cell": 305, "r2SCAN_relaxations_in_the_main_cell": 32, "HSE06_relaxations": 8}, "host_crystal": {"lattice": "relaxed in r²SCAN", "primitive_cell_Å": ["2.9536 -2.9536 0.0000", "-2.9536 0.0000 -2.9536", "2.9536 2.9536 0.0000"], "atoms_Å": ["In 0.0000 0.0000 0.0000", "P 1.4768 -1.4768 -1.4768"], "static_permittivity_in_r2SCAN_xx_yy_zz": [12.7, 12.7, 12.7], "supercells": {"small": {"atoms": 64, "nearest_image_Å": 11.8}, "main": {"atoms": 216, "nearest_image_Å": 17.7, "matrix": [[-3, -6, -3], [-3, 0, 3], [-3, 0, -3]], "k_point": [0.23, -0.23, -0.25]}, "large": {"atoms": 512, "nearest_image_Å": 23.6}}}, "run_times": ["search of many r²SCAN relaxations, four at a time, in the small cell, 9 runs (64 atoms): 650 to 2,618 s each on 16 vCPUs (AMD EPYC).", "r²SCAN relaxation, in the main cell, 34 runs: 4 to 14 s each on one H100.", "HSE06 band edges, in the primitive cell (2 atoms): 10 s on 32 vCPUs (AMD EPYC).", "r²SCAN band edges, in the primitive cell, 2 runs (2 atoms): 5 to 24 s each on 32 vCPUs (AMD EPYC).", "HSE06 relaxation, in the main cell, 9 runs: 12 to 45 s each on one H100.", "r²SCAN single point, in the main cell on 2×2×2 k-points, 16 runs: 8 to 16 s each on one H100.", "r²SCAN single point, in the main cell, 5 runs: 4 to 7 s each on one H100.", "r²SCAN relaxation, in the large cell, 2 runs: 12 to 16 s each on one H100."]}